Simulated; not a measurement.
{"formula": "BaTe2", "space_group": "Pnma", "property": "surface energy and band edges", "of": {"face": "(0 0 1)", "termination": "Te, with Ba at 0.12 Å beneath it as cut"}, "method": {"name": "r²SCAN+rVV10 on a slab, with HSE06 for the band edges that are marked so", "program": "dft", "known_error": "In our tests on ten faces, ionisation energies were on average 0.4 eV off in HSE06 and 0.8 in r²SCAN, and up to 1.1 and 1.7 too low (MgO), and seven faces' affinities 0.3 and 0.4 eV off on average, and up to 0.9 and 1.2; the surface energy is untested."}, "notes": ["The cut breaks 15.9 Ba–Te (3.52 to 3.63 Å) bonds per nm², for the two new faces together.", "The slab is bare and stoichiometric. A learned potential (PET-OMat) chose its cut and starting positions, from which r²SCAN+rVV10 relaxed it, with its middle held. A reconstruction may have been missed.", "The remaining notes are on the crystal's structure and ground state.", "Without spin–orbit coupling, a narrow gap in r²SCAN+rVV10 of a compound of Sb, Te, Hg or Tl can be too wide as well as too narrow.", "With spin–orbit coupling a gap in r²SCAN+rVV10 is usually too narrow, so it needn't be nearer the real one than the gap without."], "caution": "The crystal's structure or ground state is in some doubt; see the notes after the results.", "structure": {"cell": {"a": 8.28, "b": 4.543, "c": 11.625}, "sites": [["Ba", "4c", 0.1851, 0.25, 0.1484], ["Te", "4c", 0.1018, 0.25, 0.455], ["Te", "4c", 0.1359, 0.25, 0.8416]], "relaxed_in": "r²SCAN+rVV10", "starting_structure": "a calculated one from the Alexandria database", "slab": {"atoms": 24, "thickness_A": 23.2, "surface_cell": {"a": 4.54, "b": 8.28, "gamma": 90.0}}}, "values": {"surface_energy_J_per_m2": 0.59, "ionisation_energy_eV": 3.99, "electron_affinity_eV": 3.29, "ionisation_energy_hse06_eV": 4.1, "electron_affinity_hse06_eV": 3.19, "gap_at_face_eV": 0.7, "tensile_surface_stress_averaged_over_directions_N_per_m": -0.1, "outer_atoms_move_out_from_slab_middle_A": {"Te": 0.04}}, "ground_state": {"method": "r²SCAN+rVV10", "program": "dft", "energy_above_hull_meV_per_atom": 6, "magnetic_order": "none"}, "notes_on_the_results": {"notes": ["The values leave out spin–orbit coupling, which takes the crystal's gap from 0.70 to 0.58 eV, and can move both band edges.", "Another cut of this face gives 0.53 J/m², as the mean of its two sides.", "The remaining notes are on the crystal's structure and ground state.", "The crystal lies 6 meV per atom above another structure of this formula, one from the Materials Project in space group I4/mcm."]}, "run_times": {"this_property": ["The learned potential PET-OMat, first guess at the structure, which DFT may not use (12 atoms): 12 s on 4 vCPUs (AMD EPYC).", "The learned potential PET-OMat, screening and relaxations of candidate slabs, 3 runs (at most 128 atoms): from 30 s (1 face) to 5.2 min (13 faces) on 16 vCPUs (AMD EPYC), summing to 6.5 min.", "r²SCAN+rVV10 relaxation in a fixed cell, 8 runs (cell with vacuum): from 19 s (12 atoms, 15 k-points, 6 steps) to 7.7 min (72 atoms, 12 k-points, 8 steps) on 16 vCPUs, summing to 14 min.", "r²SCAN+rVV10 single point, 8 runs: from 38 s (24 atoms, 28 k-points, cell with vacuum) to 3.0 min (72 atoms, 25 k-points, cell with vacuum) on 16 vCPUs (Intel Xeon), summing to 10 min.", "r²SCAN+rVV10 single point, 6 runs (12 atoms): from 13 s (8 k-points, cell with vacuum) to 37 s (28 k-points, cell with vacuum) on 4 vCPUs (Intel Xeon), summing to 2.1 min.", "HSE06 single point with band energies (12 atoms, 54 k-points, bands at 3 k-points): 45 s on 32 vCPUs (Intel Xeon).", "r²SCAN+rVV10 single point with band energies, 2 runs (12 atoms, bands at 1 k-point): 12 s (54 k-points) and 13 s (48 k-points) on 4 vCPUs (Intel Xeon).", "r²SCAN+rVV10 single point with band energies, 2 runs (24 atoms, 28 k-points, bands at 22 k-points, cell with vacuum): 63 s to 1.8 min each on 16 vCPUs (Intel Xeon).", "HSE06 single point, 3 runs (cell with vacuum): from 44 s (12 atoms, 8 k-points) to 5.4 min (48 atoms, 4 k-points) on 16 vCPUs (Intel Xeon), summing to 7.0 min.", "Together these used 11 vCPU-hours.", "These runs were for 4 cuts of its faces together."]}}